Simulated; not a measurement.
{"formula": "EuMnOSe", "space_group": "Cmc2_1", "property": "band gap and magnetic moments under pressure", "method": {"name": "r²SCAN, from cells of slightly less and more volume with the shape and atoms relaxed, at 0 K", "program": "dft", "known_error": "In our tests of r²SCAN on nine mostly stiff crystals without moments, the gap's dE/d ln V was on average 1.0 eV from the measured one and its dE/dP 7 meV per GPa, though a soft crystal's error per GPa can be many times that, and those tests say nothing of a magnet's slopes."}, "notes": ["The remaining notes are on the crystal's structure and ground state.", "r²SCAN can make the volume of a compound of divalent Eu 5% too small.", "r²SCAN puts europium's filled 4f states too high, so the real gap may be much wider than r²SCAN's.", "r²SCAN can choose the wrong magnetic order, or give one to a crystal that really has none."], "caution": "Some of these results are doubtful; see the notes after them.", "values": {"gap_slope_with_pressure_meV_per_GPa": null, "gap_slope_with_log_volume_eV": null, "least_direct_gap_slope_with_log_volume_eV": null, "log_moment_slope_with_log_volume": 0.12, "hydrostatic_bulk_modulus_GPa": 61.5}, "structure": {"cell": {"a": 4.029, "b": 13.593, "c": 6.107}, "sites": [["Eu", "4a", 0, 0.159, 0], ["Mn", "4a", 0, 0.4462, 0.1086], ["O", "4a", 0, 0.4332, 0.4333], ["Se", "4a", 0, 0.1618, 0.4971]], "relaxed_in": "r²SCAN", "starting_structure": "a calculated one from the Open Quantum Materials Database"}, "ground_state": {"method": "r²SCAN", "program": "dft", "energy_above_hull_meV_per_atom": 16, "band_gap_eV": 0.51, "magnetic_order": "antiferromagnetic"}, "notes_on_the_results": {"notes": ["With 2% less and more volume (steps of 0.02 in ln V), and the shape and atoms relaxed, in the same magnetic order, the pressure changes by +1.28 and −1.18 GPa, which is a bulk modulus of 61.5 GPa. Each 1% of volume changes a by 0.27%, b by 0.43% and c by 0.30%.", "The r²SCAN gap changes by −31 meV when squeezed and by −56 meV when stretched. Those make no single slope. The squeezed side alone gives a dE/d ln V of 1.54 eV and the stretched side −2.80, and neither counts as a result.", "The least direct gap changes by −30 meV when squeezed and by −48 meV when stretched. Those make no single slope. The squeezed side alone gives a dE/d ln V of 1.51 eV and the stretched side −2.39, and neither counts as a result.", "The integral of the spin density's size, which is 2.89 μB per atom, changes by −0.25% when squeezed and by +0.24% when stretched, so d ln m/d ln V is 0.12.", "The remaining notes are on the crystal's structure and ground state.", "In its magnetic order, a distortion shifts atoms by up to 0.01 Å, which is averaged out in the structure that is given."]}, "run_times": {"this_property": ["r²SCAN relaxation in a fixed cell, 9 runs (16 atoms, 120 k-points, spin-polarised): from 67 s (2 steps) to 2.1 min (3 steps) on 16 vCPUs (Intel Xeon), summing to 13 min.", "r²SCAN single point with band energies, 3 runs (16 atoms, 120 k-points, spin-polarised): from 45 s to 57 s (both of those: bands at 51 k-points) on 16 vCPUs (Intel Xeon), summing to 2.6 min.", "Together these used 4.3 vCPU-hours."]}}